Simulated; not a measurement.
{"property": "XPS core-level shifts at a defect", "host": "Hf₀.₅Zr₀.₅O₂ in hafnia's polar orthorhombic form, with Hf and Zr in alternate (001) planes", "formula": "HfZrO4", "space_group": "Pc", "defect": "Mg on a site of Hf next to Sc on a site of Hf", "symbol": "Mg_Hf–Sc_Hf(-1)", "charge": -1, "series": ["Core-level shifts of Sc in Hf₀.₅Zr₀.₅O₂ in hafnia's polar orthorhombic form, with Hf and Zr in alternate (001) planes", "Core-level shifts of Mg in Hf₀.₅Zr₀.₅O₂ in hafnia's polar orthorhombic form, with Hf and Zr in alternate (001) planes", "Core-level shifts of the host's atoms around a guest on a site of Hf next to Sc on a site of Hf in Hf₀.₅Zr₀.₅O₂ in hafnia's polar orthorhombic form, with Hf and Zr in alternate (001) planes"], "method": "Every value is calculated by DFT, and not measured, in the plane-wave PAW program VASP 6.6.1. The cell has 144 sites, on a lattice from r²SCAN in our DFT code, with one mean-value k-point, a cutoff of 410 eV and the PAW files Hf_sv_GW, Mg_GW, O, Sc_sv and Zr_sv. The start is the lowest state of this charge in an earlier search of many sites, shapes and spins, in r²SCAN and HSE06. Its relaxation is in the meta-GGA r²SCAN, as a closed shell. That state's bonds, charges and core levels are used to choose at most three atoms, within 5.5 Å of the defect. On that structure, r²SCAN, the screened hybrid HSE06 and the GGA PBEsol give each one's binding energy as the difference of two total energies (ΔSCF), without and with a whole core hole. Its electron leaves the cell, the valence electrons relax, and the atoms and the other core electrons are held. The hole has no spin, and there is no spin–orbit coupling. Such an energy holds a constant of the PAW file, so only its shift is given, from a reference in the same supercell. Our own code aligns each cell with the perfect one by its far atoms' core levels, and takes out the potential of a charged defect's images, as Kumagai and Oba's point charges (Phys. Rev. B 89, 195205) in the crystal's calculated static permittivity. Bader charges are from critic2, with the smooth valence density summed in the whole density's basins, so they can differ from all-electron ones. The warm-ups start from neutral atoms' density, which in a charged cell draws a harmless warning from VASP's mixer (BRMIX).", "definitions": "A positive shift is to a higher binding energy. It's that between two peaks of one sample, with one Fermi level, in the limit of few defects. A defect that moves the Fermi level also moves all the peaks together, which isn't counted. A charged defect's own potential is counted, with no screening by free carriers or by a nearby defect of the other sign. The initial-state part is from the Kohn–Sham core level in the ground state, and the screening part is the rest, which is negative where the electrons screen the hole better than at the reference. The final state is the one that an SCF with a closed shell reached, and there are no satellites, widths or intensities. Few atoms lie beside a dilute defect, so a shift doesn't show that its peak could be seen. A small v is a vacancy.", "lab_check": "This method missed its lab check, whose mark was a mean miss of 25%. On 36 shifts of a host's atom with one or two known bonds changed, r²SCAN's mean miss was 0.63 eV, or 56% of the measured shifts' mean size (59% in HSE06 and 52% in PBEsol). Of the 34 that were measured at 0.3 eV or more, it gave 33 the right sign and 1 almost no shift, but it gave the smaller shift of Si–H in silicon the wrong sign. All are lines of O, C, Si, Ge or As, so no metal's line was checked, and none was measured at a lone defect in a bulk crystal. They are of the same bond at a surface, at an interface or in a film, where its strain, screening and charge differ. Our shift was too large in 13 of the 14 where our defect was charged (mostly O–H), and too small in 15 of the 22 where it was neutral. On 6 shifts between two forms of a guest, mostly in heavily doped or implanted samples, r²SCAN's mean miss was 2.55 eV (89%), with every sign right. Most of that miss is from two shifts in SiO₂ between forms of opposite charge, which it made about 2.5 times too large.", "known_error": "In our tests in r²SCAN, a cell about twice as large moved 35 shifts at 16 charged defects by a mean 0.02 eV (1.5% of their mean size) and at most 0.08, and 12 shifts at 6 neutral ones by a mean 0.04 eV (6%) and at most 0.15, at a deep defect in silicon. A cutoff of 600 eV with harder PAW files for the light elements moved 20 shifts by a mean 0.01 eV (0.7%). Like atoms' core levels in the perfect cells differ by up to 0.04 eV, and mostly by under 0.01, so a shift of under 0.1 eV means little. Searching 61 defects again, with three times the random moves, found a lower state at 7 of their 183 stable charges (4%).", "notes": ["In our test on one pair of gas molecules, the frozen core of this PAW file for Mg made the Mg 2p shift 13% larger than all-electron ΔSCF's in PySCF."], "lines": [{"line": "Sc 2p", "atom": "Sc1", "which": "the defect's own Sc", "neighbours_in_r²SCAN": "7 O at 2.10 to 2.37 Å", "Bader_charge_in_r²SCAN_e": 2.11, "against": "the line of Sc_Hf(-1) in the same crystal", "shift_eV": {"r²SCAN": 0.04, "HSE06": 0.06, "PBEsol": 0.02}, "agreement_between_methods": "The three methods agree that it's within 0.1 eV of zero. They span 0.04 eV.", "parts_in_r²SCAN_eV": {"initial_state": 0.06, "screening": -0.02}, "alignment_and_images_included_in_r²SCAN_eV": -0.09, "reference_sites_in_r²SCAN": [{"neighbours": "7 O at 2.07 to 2.33 Å", "Bader_charge_e": 2.12}]}, {"line": "Mg 2p", "atom": "Mg2", "which": "the defect's own Mg", "neighbours_in_r²SCAN": "7 O at 1.98 to 2.39 Å", "Bader_charge_in_r²SCAN_e": 1.7, "against": "the line of Mg_Hf(-2) in the same crystal", "shift_eV": {"r²SCAN": 0.0, "HSE06": 0.02, "PBEsol": -0.01}, "agreement_between_methods": "The three methods agree that it's within 0.1 eV of zero. They span 0.03 eV.", "parts_in_r²SCAN_eV": {"initial_state": 0.04, "screening": -0.04}, "alignment_and_images_included_in_r²SCAN_eV": 0.08, "reference_sites_in_r²SCAN": [{"neighbours": "7 O at 2.06 to 2.52 Å", "Bader_charge_e": 1.71}]}, {"line": "O 1s", "atom": "O11", "which": "the O whose bonds the defect changes most, or one of several such, which is on or near a site of its own, 2.2 Å from the nearest part of the defect", "neighbours_in_r²SCAN": "1 O at 1.50 Å, 1 Sc at 2.17 Å, 1 Mg at 2.29 Å and 2 Zr at 2.31 to 2.85 Å", "Bader_charge_in_r²SCAN_e": -0.78, "against": "the line of O on the same kind of site in the perfect crystal", "shift_eV": {"r²SCAN": 2.11, "HSE06": 2.18, "PBEsol": 2.01}, "shift_from_the_mean_line_of_all_its_sites_eV": {"r²SCAN": 1.89, "HSE06": 1.94, "PBEsol": 1.78}, "agreement_between_methods": "The three methods agree on the sign. They span 0.17 eV, or 8% of their mean size.", "parts_in_r²SCAN_eV": {"initial_state": 2.01, "screening": 0.1}, "alignment_and_images_included_in_r²SCAN_eV": -0.3, "reference_sites_in_r²SCAN": [{"share": 0.25, "neighbours": "2 Hf at 2.12 to 2.24 Å and 2 Zr at 2.15 to 2.26 Å", "Bader_charge_e": -1.34, "shift_from_the_mean_eV": 0.21}, {"share": 0.25, "neighbours": "2 Hf at 2.13 to 2.25 Å and 2 Zr at 2.13 to 2.26 Å", "Bader_charge_e": -1.34, "shift_from_the_mean_eV": 0.23}, {"is_this_atom's": true, "share": 0.25, "neighbours": "2 Hf at 2.04 to 2.13 Å and 1 Zr at 2.17 Å", "Bader_charge_e": -1.32, "shift_from_the_mean_eV": -0.22}, {"share": 0.25, "neighbours": "2 Zr at 2.04 to 2.16 Å and 1 Hf at 2.13 Å", "Bader_charge_e": -1.32, "shift_from_the_mean_eV": -0.22}]}], "structure_in_r²SCAN": {"shape": "One Sc lies on a 7-fold site of Hf, with 7 O at 2.10 to 2.37 Å. One Mg lies 0.30 Å from a 7-fold site of Hf, with 7 O at 1.98 to 2.39 Å. Those two atoms are 4.02 Å apart. Of the host's other atoms, these have drawn together: O–O from 2.72 to 1.50 Å. Of the host's other atoms, these have drawn apart: O–Hf from 2.14 to 3.17 Å.", "largest_force_eV_per_Å": 0.03, "triplet_above_the_closed_shell_at_this_structure_and_k_point_eV": 3.32, "nearest_and_most_shifted_atoms": {"columns": "atom, x, y and z (Å from the defect's middle), Bader charge (e), and initial-state shift (eV; Mg 2p, O 1s, Sc 2p and Zr 3d) from its own site in the perfect crystal, or for one of the defect's own atoms from its reference", "rows": ["Sc1 1.319 1.514 -0.068 +2.11 +0.06", "Mg2 -1.319 -1.513 0.069 +1.70 +0.04", "O3 -1.383 0.179 -0.951 -0.76 +1.77", "O4 -2.768 -2.304 1.169 -1.37 -0.56", "O5 -0.081 -2.709 1.199 -1.37 -0.48", "O6 -0.134 2.421 1.149 -1.34 -0.26", "O7 2.913 0.351 -0.880 -1.33 -0.15", "O8 -0.243 -2.648 -1.389 -1.38 -0.52", "O9 2.383 2.837 -1.387 -1.35 -0.34", "O10 1.813 0.433 1.729 -1.33 -0.36", "O11 0.102 -0.043 -0.958 -0.78 +2.01", "O12 2.542 2.830 1.165 -1.34 -0.19", "O13 -0.820 -0.323 1.833 -1.32 -0.57", "O14 -0.326 2.533 -1.438 -1.32 -0.36", "O15 -2.989 -2.346 -1.420 -1.33 -0.50", "Zr16 -1.675 -3.623 2.426 +2.66 -0.23", "Zr17 0.928 -1.254 2.430 +2.65 -0.38"]}, "references": {"Mg_Hf(-2)": "One Mg lies on a 7-fold site of Hf, with 7 O at 2.06 to 2.52 Å.", "Sc_Hf(-1)": "One Sc lies on a 7-fold site of Hf, with 7 O at 2.07 to 2.33 Å."}, "primitive_cell_Å": ["0.0000 5.0511 0.0000", "-0.0077 0.0000 5.0781", "5.2654 0.0000 -0.0080"], "supercell_matrix": [[-2, 1, -1], [1, -2, -1], [-1, -2, 1]], "nearest_image_Å": 12.5}, "run_times": ["r²SCAN relaxation in VASP, with core levels and a triplet's single point, 3 runs (144 atoms): 909 to 1,862 s each on 16 vCPUs (AMD EPYC, Intel Xeon).", "r²SCAN relaxation of the perfect cell in VASP, with core levels (144 atoms): 748 s on 16 vCPUs (AMD EPYC).", "r²SCAN single point in VASP, and its Bader charges in critic2, 4 runs (144 atoms): 228 to 324 s each on 16 vCPUs (AMD EPYC, Intel Xeon).", "r²SCAN single points without a core hole and with each, in VASP, from a semilocal warm-up, 4 runs (144 atoms): 659 to 1,390 s each on 16 vCPUs (AMD EPYC).", "HSE06 single point without a core hole, in VASP, from a semilocal warm-up, 4 runs (144 atoms): 1,276 to 1,599 s each on 16 vCPUs (AMD EPYC, Intel Xeon).", "HSE06 single point with a core hole, in VASP, from a semilocal warm-up, 9 runs (144 atoms): 953 to 2,092 s each on 16 vCPUs (AMD EPYC, Intel Xeon).", "PBEsol single points without a core hole and with each, in VASP, from a semilocal warm-up, 4 runs (144 atoms): 225 to 1,544 s each on 16 vCPUs (AMD EPYC).", "PBEsol single point without a core hole, in VASP, from a semilocal warm-up (144 atoms): 122 s on 16 vCPUs (AMD EPYC)."]}